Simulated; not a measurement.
{"material": "amorphous SiO₂/largely crystalline HfO₂ with an oxide layer of 50% La and 50% Na", "family": "dipole layers between amorphous silica and largely crystalline hafnia", "design": {"dopant": "Na", "codopant": "La", "share": 50}, "added_cations_1e14_per_cm2": {"La": 3.63, "Na": 3.63}, "method": "Learned potentials made this structure. NEP89 quenched the two films, and PET-MAD relaxed them, and then, with every mass set to 25 u, melted the middle of the stack at 5000 K, held it at 3200 K for 4.5 ps, cooled it to 1400 K in 9 ps and then to 100 K, and relaxed it. r²SCAN at 500 eV (PAW, Γ point, dipole correction) then relaxed it for up to 12 steps, towards 0.12 eV/Å. Atoms tagged 0 stayed where the potentials put them, and those tagged 2 moved as one body. The undoped stacks' and crystalline oxides' values were calculated beforehand in the DFT code, with the same PAW files. A threshold shift is the vacuum step of a blank, which is the same stack with a layer of HfO₂, less this stack's.", "check_against_measurements": "This method missed its check: for six elements, differences between mean shifts were 0.32 V off, where 0.25 was allowed and predicting no change gives 0.44. That supports a large change's direction, and not its size. The other quantities are unchecked. No measured shift was compared for Na.", "limits": "There is no silicon channel, gate metal or fixed charge, and the layer was put at the interface by hand. The potentials have no explicit long-range electrostatics. PET-MAD's energies favour large dipoles more than r²SCAN's do, so it probably exaggerates differences between layers. The slab's free faces can set its gap. The melt's height is fixed by an assumed volume for each oxide, which the added thickness mostly repeats.", "note": "This is one small glass. Its step scatters from glass to glass by 0.6 to 1.2 V, depending on the layer, so only the mean of many is a prediction. A state's shares are as the DFT code divides it among the atoms, and another division would give other shares.", "zero_of_the_shifts": "The blank only adds HfO₂ to HfO₂, which should shift nothing, yet its vacuum step lies 0.26 ± 0.05 V from that of the stack with no layer, for an unknown cause. So the zero of these shifts is unsure by about that much, and those from the blank were mostly more negative than the measured ones.", "threshold_shift_of_all_cells_V": {"mean": -1.167, "standard_error": 0.083, "cells": 125, "mean_from_the_stack_with_no_layer": -0.897}, "r2SCAN": {"vacuum_step_hafnia_less_silica_eV": 0.155, "slab_gap_eV": 3.467, "highest_filled_state_shares": {"O": 0.89, "Si": 0.0, "Hf": 0.02, "Na": 0.0, "La": 0.08}, "lowest_empty_state_shares": {"O": 0.68, "Si": 0.29, "Hf": 0.0, "Na": 0.03, "La": 0.0}, "threshold_shift_V": -2.009, "largest_force_left_eV_per_angstrom": 0.102, "dopants": {"La": {"effective_coordination_number": 5.3, "oxygen_bond_angstrom": 2.447, "share_of_its_oxygens_on_Si": 0.37, "share_of_its_oxygens_on_Hf": 0.68}, "Na": {"effective_coordination_number": 4.77, "oxygen_bond_angstrom": 2.397, "share_of_its_oxygens_on_Si": 0.7, "share_of_its_oxygens_on_Hf": 0.35}}, "Si_O_Si_bridges": 44, "oxygens_on_one_Si": 8, "O_O_bonds": 0}, "structure_from_the_learned_potentials": {"cell_angstrom": [10.5, 10.5, 29.0], "elements": "O O O O O O O O O O Si O O Si O Si O Si Si Si O O Si O Si Si O O O O O O O O O Si Si Si Si O O O O Si Si Si Si O O O O O O Si O Si Si Si O Si Si O O O Si O O O O O O O Hf O O Hf O O O Hf Hf O Hf O Hf Hf Hf Hf O Hf O O Hf O O O Hf Hf Hf O O O O O O O O O O O O Hf Hf O Hf Hf O O O Hf O O Hf O O O O O Hf O O O O O O Hf O O Hf O O O O Hf Na O La O La O O O Na Na La O O Na O La", "tags": "0000001010011001100101110011100000010111111100110101001010111010101111111112112222111122112121221122222111122212112212111111212121221221221122221111111111111111", "positions_angstrom": [[5.554, 1.892, 6.376], [6.562, 4.452, 5.868], [10.26, 9.547, 7.813], [0.335, 1.472, 8.932], [4.855, 10.169, 7.74], [3.696, 0.195, 5.4], [8.218, 4.571, 12.315], [0.95, 10.071, 5.486], [1.208, 8.132, 12.323], [6.982, 8.707, 7.841], [5.445, 3.518, 6.67], [8.682, 9.404, 15.94], [3.088, 8.752, 10.534], [2.313, 3.588, 6.304], [0.058, 5.784, 8.079], [3.627, 7.385, 9.891], [2.444, 2.88, 11.958], [0.138, 5.9, 6.464], [1.889, 1.726, 8.536], [8.019, 6.019, 13.082], [4.656, 7.613, 8.645], [2.391, 6.643, 9.123], [1.267, 3.957, 17.69], [8.19, 3.939, 9.741], [2.177, 0.62, 5.86], [10.296, 10.442, 9.142], [8.101, 2.052, 11.564], [2.176, 0.202, 11.975], [7.06, 10.347, 12.056], [8.821, 9.131, 5.783], [3.919, 3.954, 6.212], [5.776, 3.847, 8.26], [0.394, 7.495, 6.114], [2.238, 0.575, 7.468], [6.264, 9.827, 5.6], [5.494, 10.144, 11.662], [7.304, 8.705, 6.228], [3.062, 1.442, 11.405], [0.998, 5.868, 9.389], [10.313, 3.337, 11.478], [8.953, 0.076, 10.068], [6.018, 5.233, 10.278], [6.856, 6.789, 12.203], [1.279, 3.971, 11.607], [7.601, 5.665, 6.31], [6.919, 4.729, 9.064], [8.532, 0.462, 11.665], [4.858, 9.388, 12.903], [7.612, 5.646, 7.932], [4.198, 6.56, 11.162], [9.173, 5.46, 5.863], [9.587, 0.112, 12.795], [2.057, 3.175, 7.851], [10.387, 9.056, 6.27], [0.774, 9.571, 10.076], [5.102, 0.3, 6.256], [5.576, 5.849, 11.763], [5.566, 8.991, 8.606], [1.586, 4.494, 10.077], [1.768, 9.298, 11.277], [8.7, 3.479, 11.234], [7.103, 7.134, 5.773], [1.226, 5.364, 12.516], [1.957, 2.213, 5.437], [0.371, 6.724, 12.1], [1.336, 4.87, 5.954], [5.642, 9.488, 10.14], [7.687, 5.727, 14.585], [4.637, 1.113, 11.538], [0.072, 6.582, 10.512], [2.889, 1.675, 9.783], [9.494, 6.831, 12.941], [4.726, 3.091, 18.149], [1.566, 0.703, 14.9], [8.321, 7.084, 20.013], [1.317, 7.244, 22.068], [6.618, 7.319, 17.906], [8.04, 4.742, 19.068], [8.317, 5.878, 23.544], [10.067, 4.579, 23.173], [4.819, 1.994, 22.071], [4.819, 5.875, 23.54], [9.839, 5.866, 19.401], [8.356, 1.807, 19.967], [2.838, 1.989, 15.585], [8.363, 8.679, 17.721], [6.565, 9.827, 23.17], [6.57, 4.582, 23.171], [6.511, 9.885, 17.572], [6.568, 0.518, 19.339], [6.566, 8.355, 21.778], [9.502, 1.291, 17.715], [1.316, 1.993, 22.072], [1.306, 6.666, 19.698], [1.316, 8.684, 23.593], [8.315, 0.626, 23.547], [4.815, 8.514, 17.883], [9.989, 0.407, 19.418], [10.065, 9.829, 23.171], [3.068, 3.104, 21.786], [10.067, 3.105, 21.785], [8.314, 8.684, 23.59], [4.82, 3.435, 23.597], [1.516, 7.838, 15.697], [3.372, 6.832, 17.754], [4.79, 7.132, 19.952], [2.648, 3.995, 18.64], [4.814, 0.625, 23.543], [10.067, 8.354, 21.781], [3.067, 8.356, 21.781], [4.602, 8.704, 15.98], [8.316, 7.243, 22.066], [3.256, 5.798, 19.456], [10.472, 9.278, 18.318], [4.816, 7.243, 22.066], [3.068, 4.579, 23.173], [1.317, 1.278, 19.862], [1.318, 5.874, 23.541], [7.557, 1.491, 14.634], [6.572, 6.071, 19.467], [1.294, 5.394, 16.923], [10.433, 4.005, 18.68], [1.333, 7.833, 17.595], [1.177, 2.68, 16.761], [8.318, 3.436, 23.597], [8.212, 9.789, 19.465], [10.064, 5.826, 21.585], [6.564, 2.208, 18.028], [8.317, 1.992, 22.073], [4.759, 1.841, 19.937], [1.316, 3.432, 23.6], [3.06, 0.577, 21.586], [5.043, 4.684, 19.365], [3.067, 5.828, 21.587], [10.063, 0.576, 21.588], [3.149, 0.478, 19.346], [4.817, 8.683, 23.594], [6.564, 0.577, 21.587], [8.491, 2.989, 18.089], [4.896, 9.855, 19.511], [1.314, 0.624, 23.545], [6.569, 5.827, 21.583], [6.57, 3.106, 21.784], [3.066, 9.83, 23.171], [3.901, 4.015, 9.737], [4.838, 4.147, 16.485], [9.75, 1.248, 15.31], [3.503, 1.537, 17.632], [6.43, 3.422, 14.735], [9.724, 6.959, 17.731], [2.652, 3.774, 14.765], [8.562, 3.457, 16.223], [10.246, 8.796, 14.275], [2.95, 9.373, 14.49], [3.196, 5.716, 15.438], [5.213, 4.828, 12.913], [2.721, 9.277, 18.306], [9.517, 5.533, 15.895], [4.717, 1.483, 15.002], [6.211, 10.142, 14.911]]}, "structure_after_r2SCAN": {"cell_angstrom": [10.5, 10.5, 29.0], "elements": "O O O O O O O O O O Si O O Si O Si O Si Si Si O O Si O Si Si O O O O O O O O O Si Si Si Si O O O O Si Si Si Si O O O O O O Si O Si Si Si O Si Si O O O Si O O O O O O O Hf O O Hf O O O Hf Hf O Hf O Hf Hf Hf Hf O Hf O O Hf O O O Hf Hf Hf O O O O O O O O O O O O Hf Hf O Hf Hf O O O Hf O O Hf O O O O O Hf O O O O O O Hf O O Hf O O O O Hf Na O La O La O O O Na Na La O O Na O La", "tags": "0000001010011001100101110011100000010111111100110101001010111010101111111112112222111122112121221122222111122212112212111111212121221221221122221111111111111111", "positions_angstrom": [[5.554, 1.892, 6.376], [6.562, 4.452, 5.868], [10.26, 9.547, 7.813], [0.335, 1.472, 8.932], [4.855, 10.169, 7.74], [3.696, 0.195, 5.4], [8.211, 4.65, 12.293], [0.95, 10.071, 5.486], [1.242, 8.18, 12.277], [6.982, 8.707, 7.841], [5.445, 3.518, 6.67], [8.556, 9.56, 15.704], [3.091, 8.824, 10.452], [2.313, 3.588, 6.304], [0.058, 5.784, 8.079], [3.583, 7.431, 9.841], [2.485, 2.933, 11.884], [0.138, 5.9, 6.464], [1.889, 1.726, 8.536], [7.978, 6.142, 12.983], [4.656, 7.613, 8.645], [2.345, 6.722, 9.06], [1.167, 4.171, 17.394], [8.211, 3.988, 9.736], [2.177, 0.62, 5.86], [10.296, 10.442, 9.142], [8.123, 2.107, 11.491], [2.21, 0.243, 11.942], [7.062, 10.4, 12.0], [8.821, 9.131, 5.783], [3.919, 3.954, 6.212], [5.776, 3.847, 8.26], [0.394, 7.495, 6.114], [2.238, 0.575, 7.468], [6.264, 9.827, 5.6], [5.502, 10.19, 11.6], [7.304, 8.705, 6.228], [3.093, 1.479, 11.378], [0.992, 5.91, 9.381], [10.333, 3.412, 11.511], [8.918, 0.093, 10.0], [5.986, 5.243, 10.243], [6.844, 6.881, 12.041], [1.308, 4.044, 11.621], [7.601, 5.665, 6.31], [6.919, 4.729, 9.064], [8.523, 0.513, 11.589], [4.82, 9.417, 12.793], [7.612, 5.646, 7.932], [4.148, 6.602, 11.103], [9.173, 5.46, 5.863], [9.618, 0.162, 12.671], [2.057, 3.175, 7.851], [10.387, 9.056, 6.27], [0.76, 9.587, 10.08], [5.102, 0.3, 6.256], [5.546, 5.935, 11.688], [5.566, 8.991, 8.606], [1.602, 4.557, 10.078], [1.794, 9.347, 11.247], [8.722, 3.545, 11.234], [7.103, 7.134, 5.773], [1.225, 5.466, 12.481], [1.957, 2.213, 5.437], [0.36, 6.806, 12.055], [1.336, 4.87, 5.954], [5.672, 9.515, 10.108], [7.587, 5.945, 14.477], [4.676, 1.174, 11.464], [0.051, 6.641, 10.474], [2.907, 1.67, 9.756], [9.466, 6.932, 12.857], [4.61, 3.308, 17.868], [1.539, 0.938, 14.613], [8.207, 7.315, 19.676], [1.195, 7.474, 21.742], [6.5, 7.523, 17.605], [7.929, 4.972, 18.719], [8.195, 6.108, 23.217], [9.946, 4.809, 22.846], [4.698, 2.224, 21.745], [4.698, 6.105, 23.214], [9.724, 6.076, 19.095], [8.234, 2.041, 19.641], [2.775, 2.23, 15.305], [8.251, 8.848, 17.486], [6.444, 10.057, 22.844], [6.448, 4.812, 22.844], [6.394, 10.091, 17.307], [6.451, 0.753, 19.025], [6.444, 8.585, 21.452], [9.414, 1.5, 17.423], [1.194, 2.223, 21.746], [1.19, 6.88, 19.379], [1.194, 8.914, 23.267], [8.193, 0.856, 23.221], [4.686, 8.716, 17.647], [9.879, 0.608, 19.116], [9.943, 10.059, 22.845], [2.946, 3.334, 21.46], [9.946, 3.335, 21.458], [8.192, 8.914, 23.264], [4.699, 3.665, 23.271], [1.398, 8.04, 15.417], [3.248, 7.04, 17.456], [4.672, 7.361, 19.621], [2.535, 4.206, 18.351], [4.692, 0.855, 23.216], [9.946, 8.584, 21.454], [2.945, 8.586, 21.454], [4.472, 8.889, 15.75], [8.195, 7.473, 21.739], [3.142, 6.006, 19.152], [10.356, 9.478, 18.04], [4.694, 7.473, 21.74], [2.946, 4.809, 22.847], [1.197, 1.505, 19.543], [1.196, 6.104, 23.215], [7.519, 1.627, 14.389], [6.46, 6.274, 19.153], [1.195, 5.6, 16.622], [10.328, 4.221, 18.376], [1.224, 8.031, 17.315], [1.093, 2.895, 16.462], [8.196, 3.666, 23.271], [8.092, 10.02, 19.182], [9.943, 6.056, 21.259], [6.458, 2.45, 17.681], [8.196, 2.222, 21.746], [4.648, 2.073, 19.622], [1.195, 3.662, 23.274], [2.938, 0.807, 21.26], [4.928, 4.906, 19.061], [2.945, 6.058, 21.26], [9.941, 0.806, 21.261], [3.024, 0.699, 19.039], [4.695, 8.913, 23.268], [6.442, 0.807, 21.26], [8.402, 3.204, 17.79], [4.775, 10.095, 19.228], [1.192, 0.854, 23.219], [6.447, 6.057, 21.257], [6.448, 3.336, 21.457], [2.944, 10.06, 22.845], [3.948, 3.981, 9.843], [4.687, 4.36, 16.205], [9.705, 1.434, 15.06], [3.401, 1.748, 17.335], [6.38, 3.552, 14.586], [9.63, 7.158, 17.429], [2.526, 3.991, 14.436], [8.548, 3.636, 15.921], [10.122, 8.911, 14.137], [2.851, 9.579, 14.337], [3.132, 5.938, 15.123], [5.168, 4.943, 12.849], [2.595, 9.488, 18.031], [9.501, 5.71, 15.638], [4.655, 1.71, 14.743], [6.165, 10.301, 14.782]]}, "run_times": ["melt and quench of 2 cells with the learned potential PET-MAD, 64 runs (160 atoms): 2,275 to 6,032 s each on 4 vCPUs (AMD EPYC, Intel Xeon).", "r²SCAN relaxation, 125 runs (160 atoms): 146 to 963 s each on 16 vCPUs (AMD EPYC, Intel Xeon).", "HSE06 single point, 4 runs (160 atoms): 442 to 851 s each on 16 vCPUs (AMD EPYC, Intel Xeon)."]}